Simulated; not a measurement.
{"formula": "CaNi3ZnC", "space_group": "P6/mmm", "property": "Bader charges", "method": {"name": "r²SCAN, with Bader's analysis of the density", "program": "our DFT code", "known_error": "In our tests on over 100 crystals, our DFT code's and VASP's mean charges of an element differed by 0.01 e in the median, and by about 0.3 e at most, in perchlorates, where our DFT code's match a calculation with all the electrons."}, "notes": ["A Bader charge is not an oxidation state: in a salt it's usually smaller, and in an alloy it also counts how the atoms share the space.", "Our own script averages the atoms' charges, and gives any maximum of the density on a bond between two like atoms of a non-metal or metalloid to those atoms.", "Electrons between the atoms, as in an electride, count as an atom's unless the density has a maximum there."], "structure": {"cell": {"a": 5.144, "c": 6.586}, "sites": [["Ca", "1a", 0, 0, 0], ["Ca", "1b", 0, 0, 0.5], ["Ni", "6i", 0.5, 0, 0.3109], ["Zn", "2c", "1/3", "2/3", 0], ["C", "2d", "1/3", "2/3", 0.5]], "relaxed_in": "r²SCAN", "starting_structure": "a calculated one, made by putting other elements into a structure from the Materials Project or the Crystallography Open Database and relaxing it with the learned potential PET-OMat"}, "values": {"mean_charges_e": {"Ca": 1.34, "Ni": -0.08, "Zn": -0.1, "C": -1.01}, "mean_basin_volumes_Å3": {"Ca": 12.6, "Ni": 13.1, "Zn": 14.9, "C": 8.6}}, "ground_state": {"method": "r²SCAN", "program": "our DFT code", "energy_above_hull_meV_per_atom": 0, "magnetic_order": "none"}, "run_times": {"this_property": ["Our DFT code, r²SCAN single point with Bader charges (12 atoms, 800 k-points): 45 s on 4 vCPUs (AMD EPYC)."]}}